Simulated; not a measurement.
{"formula": "Nd2Mo2O7", "space_group": "I4_1/a", "property": "refractive index and optical absorption", "method": {"name": "r²SCAN+U by independent particles, moved to HSE06's gap, without excitons, local fields, phonons or spin–orbit coupling", "program": "our DFT code", "known_error": "We have no test on magnets or with 4f electrons held in the core, and in our tests on 54 other crystals with direct gaps over 1.2 eV, it missed the refractive index measured below the gap by 3% on average."}, "notes": ["In a magnet one shift for all transitions is crude, and those within an ion's own shell, which colour many such crystals, are missing. The 4f electrons of Nd are held in the core, so every transition from or to them is missing, and the real crystal can absorb light below these onsets.", "The onsets share the error of HSE06's gap. In our one test on a magnet of a 4d or 5d metal HSE06's gap was about 2 eV wider than the measured one, and in 44 magnetic insulators of 3d metals it missed by 0.7 eV on average.", "Coordinates of k are in the reciprocal axes of the conventional cell.", "The remaining notes are on the crystal's structure and ground state.", "Nd is calculated as trivalent, with its 4f electrons held in the core, so their moment and levels are left out. Its PAW file is pslibrary's, regenerated with an added f projector that was set by agreement with VASP.", "The gap in r²SCAN+U may be too narrow, but a U on Mo or W can also open a gap in a crystal that is really a metal.", "r²SCAN+U can choose the wrong magnetic order, or give one to a crystal that really has none.", "With a U, an order of the d orbitals can distort a crystal far more than it really does."], "caution": "Some of these results are doubtful; see the notes after them.", "values": {"refractive_index_at_long_wavelengths": 2.41, "electronic_permittivity": 5.82, "refractive_index_at_589_nm": 2.35, "refractive_index_at_589_nm_by_polarisation": {"across c": 2.34, "along c": 2.38}, "birefringence_at_long_wavelengths": 0.005, "birefringence_at_589_nm": 0.036, "abbe_number": null, "onset_of_direct_absorption_at_1_per_μm_eV": 1.39, "onset_above_band_gap_eV": 0.5, "onset_of_direct_absorption_at_10_per_μm_eV": 1.98, "direct_absorption_at_589_nm_per_μm": 12, "efficiency_of_an_ideal_solar_cell_0.5_μm_thick_by_direct_absorption_percent": 17.7}, "structure": {"origin_choice": 2, "cell": {"a": 7.445, "c": 10.508}, "sites": [["Nd", "8c", 0, 0, 0], ["Mo", "8d", 0, 0, 0.5], ["O", "4a", 0, 0.25, 0.125], ["O", "8e", 0, 0.25, 0.4189], ["O", "16f", 0.2063, 0.0412, 0.6318]], "relaxed_in": "r²SCAN+U (U = 2.7 eV on Mo)", "starting_structure": "a calculated one from the Materials Project"}, "ground_state": {"method": "r²SCAN+U", "program": "our DFT code", "energy_above_hull_meV_per_atom": 0, "magnetic_order_without_4f_moments": "ferromagnetic"}, "notes_on_the_results": {"notes": ["Every transition is moved up by 0.16 eV, which makes the least direct gap 1.36 eV, as in HSE06. The band gap in HSE06 is 0.89 eV, and without phonons nothing is absorbed between the two.", "The transition across r²SCAN+U's least direct gap, at a point near k = (0.23, 0.67, 0.01), is weak: its Kane energy 2|p|²/m is 0.12 eV, as a mean over polarisations (0.18 across c and 0.00 along c). No transition at that point up to 3.0 eV higher has a mean Kane energy of 1 eV.", "The polarisations' onsets lie close together: their spread, from where one reaches 1 per μm to where all do, is 0.01 eV.", "Up to 8 eV, the mean ε₂, smoothed, has peaks of 2.6 at 2.2 eV, 4.4 at 5.6 eV and 5.9 at 7.2 eV.", "Light of 589 nm lies above the direct gap, so the index there is the real part of a complex one, which we haven't tested and which can change fast with the wavelength. The mean index doesn't rise from 656 nm to 486, where it is 2.48 and 2.11, so it has no Abbe number.", "Sunlight (AM1.5G) offers 52.1 mA/cm² above the band gap of 0.89 eV, of which a film 500 nm thick on a mirror, with no reflection at its front, absorbs 32.5 by direct transitions. With only the radiative loss of a perfect absorber with that gap, a film's efficiency would be 17.7%. With so indirect a gap a real film also absorbs with a phonon's help, as silicon does, and could be far more efficient.", "HSE06 can hold up moments and open a false gap in a compound of a 4d or 5d metal that is really a metal, as many ruthenates and molybdates are.", "The remaining notes are on the crystal's structure and ground state.", "The crystal's relaxation began in space group Fd-3m with 22 atoms in the primitive cell, and didn't keep that symmetry.", "The gap depends on the magnetic order: on the k-points of the final runs in r²SCAN+U, an order with opposed spins at +15.4 meV per Mo has a gap about 0.3 eV wider than the given order's."]}, "run_times": {"this_property": ["Our DFT code, HSE06 single point with band energies, 2 runs (22 atoms, 3×3×3 k-mesh, bands at 7 k-points, spin-polarised): 6.3 to 6.6 min each on 16 vCPUs (AMD EPYC).", "Our DFT code, PBEsol+U single point, 2 runs (22 atoms, 2×2×2 k-mesh, spin-polarised): 11 to 13 s each on 4 vCPUs (AMD EPYC).", "Our DFT code, PBEsol+U search for the lowest filling of the orbitals (22 atoms, 2×2×2 k-mesh, spin-polarised, light settings): 70 s on 4 vCPUs (AMD EPYC).", "Our DFT code, r²SCAN+U single point with independent-particle optics, 2 runs (22 atoms, 128 k-points, spin-polarised): 28 s (1 k-point for the optics, 69 empty bands) and 10 min (104 empty bands) on 16 vCPUs (AMD EPYC).", "Together these used 6.3 vCPU-hours."]}}